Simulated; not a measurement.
{"guest": "P", "face": "Al₃Ta(110)", "about": "P on the face and between the atoms under it. That bears on whether it gathers at the face of a growing film of Al3Ta, or is buried in it. The face was cut from the crystal with a = 3.85, c = 8.55 Å, with Al outermost.", "coverage": "1 P atom in the cell, or 1.4 on each nm²", "method": "Plane-wave PAW DFT in VASP 6.6.1, with its usual datasets at 450 eV. rev-vdW-DF2 made the structures, from the proposals of the learned potential PET-MAD. RPBE, BEEF-vdW and r²SCAN+rVV10 are single points on those, with all lengths scaled to each one's own lattice. The face is an ideal one, in a small cell with no other defect, and energies are electronic unless they say otherwise. The slab is Al42Ta12, 10.8 Å thick with its lowest 18 atoms held, in a cell of 0.70 nm² by 24.4 Å. Its k-mesh is 3×3 for structures and 4×4 shifted for energies, which are extrapolated from a Gaussian smearing of 0.2 eV, and have a dipole correction. The slab's runs have no spin, and each state was tested for a magnet from one start in rev-vdW-DF2. Against rev-vdW-DF2's, lengths are +0.9% in RPBE, +0.2% in BEEF-vdW, -0.5% in r²SCAN+rVV10. A depth is measured from the surface that a ball of radius 4 Å traces as it rolls over the film's nuclei. An atom is on the face where that is negative, shallow down to 2.15 Å, and deep from there to 5 Å.", "search": "PET-MAD relaxed 131 starts of the atom, on the face and under it, and found 6 minima that leave the other atoms on their sites. DFT relaxed the lowest few of each zone, and also started in up to three shallow holes where PET-MAD has no minimum. A zone's state is the lowest that ended there. Any structure in which whole planes of the film had slid was set aside, even if lower, since these values are for the unfaulted film. PET-MAD then tried 38 bands between near minima, and 48 pushes of the atom. A top is the highest saddle that DFT converged on the lowest route that was found between two states, and was followed down on both sides. A route may begin at any site on the face whose depth is less than −0.8 Å, since moves along the face are taken to be easier. A lower state or route may exist, and a hop this near the face needn't have the bulk's barrier.", "known_errors": ["Our check against measurements, mostly quoted ones, had only lone atoms in pure metals, with no halogen and only two on a lattice site. It added the interstitials' zero-point energies. For the deepest H's energy against the enthalpy of solution in the bulk, in 14 cases (H), rev-vdW-DF2 was off by a mean 0.11 eV (24% of their mean size), and by 21% in the changes between them, which met our mark. The first figure is 42% in RPBE, 52% in BEEF-vdW and 23% in r²SCAN+rVV10. For the face's state against the deepest, beside the enthalpy of segregation, in 15 cases (C, S, Si and H), rev-vdW-DF2 was off by a mean 0.29 eV (23% of their mean size), and by 56% in the changes between them, which missed our mark. The first figure is 25% in RPBE, 25% in BEEF-vdW and 30% in r²SCAN+rVV10. Those on a lattice site were off by 0.70 eV (50%) and 0.75 eV (79%), against measurements that we had marked beforehand as weak.", "For the barriers against measured ones, most of which are of diffusion in the bulk and were set beside the inner hop's, in 15 cases (C, H, N and O), rev-vdW-DF2 was off by a mean 0.24 eV (18% of their mean size), and by 34% in the changes between them, which missed our mark. The first figure is 17% in RPBE, 19% in BEEF-vdW and 19% in r²SCAN+rVV10.", "In random samples, the differences between a case's states and tops moved by a mean 0.01 eV (1% of their mean size) and at most 0.10 eV, in 174 cases, with two more k-points each way in rev-vdW-DF2. Lone atoms' formation energies then moved by a mean 0.01 eV (1% of their mean size) and at most 0.14 eV, in 171 cases. The Bader charges' grid wasn't tested.", "Our DFT code, a second code with its own datasets, differed on the energies between states and tops by a mean 0.02 eV (1% of their mean size) and at most 0.14 eV, in 122 cases, and in r²SCAN+rVV10 by a mean 0.02 eV (1% of their mean size) and at most 0.15 eV, in 122 cases. It didn't repeat the formation energies.", "On lattice sites, a larger slab moved those differences in rev-vdW-DF2 by a mean 0.11 eV (13% of their mean size) and at most 0.53 eV, in 18 cases, and the formation energies by a mean 0.09 eV (5% of their mean size) and at most 0.59 eV, in 20 cases.", "Between the atoms, a larger slab moved those differences in rev-vdW-DF2 by a mean 0.08 eV (4% of their mean size) and at most 0.37 eV, in 9 cases, and the formation energies by a mean 0.05 eV (4% of their mean size) and at most 0.20 eV, in 9 cases.", "With three times the starts, on the same potential, 1 of 119 states and 1 of 15 tops were new or over 0.05 eV lower."], "states": {"on the face": {"formation_energy_eV": {"from": "PH3 less 3/2 H2, in the gas", "rev-vdW-DF2": -0.9, "RPBE": -0.58, "BEEF-vdW": -0.84, "r²SCAN+rVV10": -0.75, "range": "0.32 eV, 42% of their mean size", "signs": "agree"}, "in_rev-vdW-DF2": {"depth_Å": -1.97, "height_over_the_clean_face's_outermost_atoms_Å": 1.37, "nearest_neighbours_Å": {"Al": [2.29, 2.29], "Ta": [2.75]}, "bader_charge_e": -1.56, "largest_move_of_a_film_atom_Å": 0.24, "strain_energy_of_the_film_without_its_guests_on_the_structures_mesh_eV": 0.3, "wavenumbers_cm-1": "159 264 325", "it_and_its_neighbours_Å": "P 0.00 0.00 1.37; Al -1.26 1.48 0.16; Al -1.26 -1.48 0.16; Ta 1.01 0.00 -1.18"}}, "shallow": "No minimum was found that leaves the other atoms on their sites. DFT's starts there ended 3 with one of the film's atoms moved by over 1.5 Å. The lowest structure at that depth, with one of the film's atoms moved by over 1.5 Å, lies +1.13 eV from the state on the face, in rev-vdW-DF2 on the structures' mesh.", "deep": {"formation_energy_eV": {"from": "PH3 less 3/2 H2, in the gas", "rev-vdW-DF2": 3.38, "RPBE": 3.78, "BEEF-vdW": 3.7, "r²SCAN+rVV10": 4.01, "range": "0.63 eV, 17% of their mean size", "signs": "agree"}, "energy_over_that_on_the_face_eV": {"rev-vdW-DF2": 4.28, "RPBE": 4.35, "BEEF-vdW": 4.54, "r²SCAN+rVV10": 4.76, "range": "0.48 eV, 11% of their mean size", "signs": "agree"}, "in_rev-vdW-DF2": {"depth_Å": 4.62, "height_over_the_clean_face's_outermost_atoms_Å": -5.15, "nearest_neighbours_Å": {"Al": [2.25, 2.26, 2.37, 2.37], "Ta": [2.25, 2.28]}, "bader_charge_e": -2.47, "largest_move_of_a_film_atom_Å": 0.59, "strain_energy_of_the_film_without_its_guests_on_the_structures_mesh_eV": 3.2, "wavenumbers_cm-1": "307 401 551", "it_and_its_neighbours_Å": "P 0.00 0.00 -5.15; Al 0.00 1.44 -6.89; Ta 0.00 1.45 -3.43; Al 0.01 -1.61 -3.57; Ta 0.00 -1.62 -6.76; Al -2.37 -0.14 -5.24; Al 2.37 -0.14 -5.24"}}}, "barriers": {"rates": "By transition-state theory for one atom, at kT/h over the highest in free energy of the top and the two states, with no tunnelling or count of equivalent paths. Only that atom vibrates, harmonically and as in rev-vdW-DF2, with modes under 50 cm⁻¹ raised to that. At a top it has the two modes across its own motion.", "°C": [200, 300, 400], "from the face to the deep state": {"route": "PET-MAD's route has 4 saddles, of which DFT tried the highest 3. DFT tried the tops of 2 routes.", "inward": {"barrier_eV": {"rev-vdW-DF2": 4.55, "RPBE": 4.67, "BEEF-vdW": 4.84, "r²SCAN+rVV10": 5.18, "range": "0.63 eV, 13% of their mean size"}, "rev-vdW-DF2_zero_point_change_to_the_top_eV": -0.01, "rev-vdW-DF2_prefactor_at_300_°C_per_s": "3.6e+12", "log10_rate_constant_per_s": {"rev-vdW-DF2": [-35.9, -27.4, -21.5], "RPBE": [-37.1, -28.4, -22.3], "BEEF-vdW": [-38.9, -29.9, -23.6], "r²SCAN+rVV10": [-42.6, -32.9, -26.2], "range": [6.7, 5.5, 4.7]}}, "outward": {"no_single_barrier_or_rate": "In rev-vdW-DF2 on the structures' mesh, the route passes a minimum 2.97 eV under this state, at a depth of 3.4 Å, from which it has to climb 3.10 eV. That minimum would hold the atom, and the top's height wouldn't give the time that this way takes.", "top_over_this_state_eV": {"rev-vdW-DF2": 0.27, "RPBE": 0.32, "BEEF-vdW": 0.3, "r²SCAN+rVV10": 0.42, "range": "0.15 eV, 46% of their mean size"}}, "top_in_rev-vdW-DF2": {"depth_Å": 4.27, "height_over_the_clean_face's_outermost_atoms_Å": -4.55, "nearest_neighbours_Å": {"Al": [2.3, 2.47, 2.47], "Ta": [2.34, 2.38]}, "bader_charge_e": -1.92, "largest_move_of_a_film_atom_Å": 1.55, "strain_energy_of_the_film_without_its_guests_on_the_structures_mesh_eV": 4.34, "wavenumbers_cm-1": "244 409", "it_and_its_neighbours_Å": "P 0.00 0.00 -4.55; Al 0.00 -0.95 -2.45; Ta 0.00 -0.70 -6.79; Ta 0.00 2.27 -3.85; Al -2.21 0.83 -5.28; Al 2.21 0.83 -5.28"}, "minima_on_its_two_sides_in_rev-vdW-DF2": {"outer": {"is": "with one of the film's atoms moved by over 1.5 Å", "depth_Å": 4.1, "eV_against_the_top_on_the_structures_mesh": -0.41}, "inner": {"is": "deep", "depth_Å": 4.62, "eV_against_the_top_on_the_structures_mesh": -0.3}}}}, "doubts": ["Some of these results are doubtful; see the notes after them."], "notes_on_the_results": {"doubts": ["The deep state isn't the lowest that was found. A structure with one of the film's atoms moved by over 1.5 Å lies 2.95 eV lower, in rev-vdW-DF2 on the structures' mesh, and such structures weren't sought for themselves."]}, "run_times": ["rev-vdW-DF2 single points on a crystal at several volumes in VASP (4 atoms): 444 s on 16 vCPUs (AMD EPYC).", "RPBE single points on a crystal at several volumes in VASP (4 atoms): 73 s on 16 vCPUs (AMD EPYC).", "BEEF-vdW single points on a crystal at several volumes in VASP (4 atoms): 571 s on 16 vCPUs (AMD EPYC).", "r²SCAN+rVV10 single points on a crystal at several volumes in VASP (4 atoms): 232 s on 16 vCPUs (AMD EPYC).", "a search with the learned potential PET-MAD, 5 runs (54 to 55 atoms): 22 to 3,493 s each on 16 vCPUs (AMD EPYC).", "rev-vdW-DF2 relaxation of a slab in VASP, with the learned potential PET-MAD choosing the steps, 11 runs (54 to 55 atoms): 335 to 1,711 s each on 16 vCPUs (AMD EPYC).", "rev-vdW-DF2 single point on a slab in VASP, with Bader's charges by critic2, 4 runs (54 to 55 atoms): 249 to 369 s each on 16 vCPUs (AMD EPYC).", "RPBE, BEEF-vdW and r²SCAN+rVV10 single points on a slab in VASP, 4 runs (54 to 55 atoms): 1,260 to 2,098 s each on 16 vCPUs (AMD EPYC, Intel Xeon).", "rev-vdW-DF2 test for spin in VASP (54 atoms): 876 s on 16 vCPUs (AMD EPYC).", "rev-vdW-DF2 test for spin, force constants of a guest, and single point without it in VASP, 3 runs (55 atoms): 1,711 to 2,064 s each on 16 vCPUs (AMD EPYC, Intel Xeon).", "rev-vdW-DF2 search for a saddle in VASP, with the learned potential PET-MAD choosing the steps, 4 runs (55 atoms): 732 to 1,109 s each on 16 vCPUs (AMD EPYC, Intel Xeon).", "rev-vdW-DF2 band between two minima in VASP, with the learned potential PET-MAD choosing the steps (55 atoms): 3,181 s on 32 vCPUs (Intel Xeon).", "rev-vdW-DF2 relaxations from a saddle's two sides in VASP, with the learned potential PET-MAD choosing the steps (55 atoms): 1,967 s on 16 vCPUs (AMD EPYC).", "rev-vdW-DF2 relaxation of a molecule, and its single points in four functionals, in VASP, 2 runs (2 to 4 atoms): 132 to 197 s each on 16 vCPUs (AMD EPYC)."]}